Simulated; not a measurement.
{"formula": "FeSb2O4", "space_group": "P4_2/mbc", "property": "relaxed structure and ground state", "method": {"name": "LDA", "program": "dft", "in_general": "The crystal is relaxed with density functional theory in a plane-wave PAW code, using LDA, the local density approximation, with spin. DFT starts from a learned potential's guess (PET-MAD or PET-OMat) where that lies near the starting structure, and from the starting structure too where the guess goes far. A few collinear magnetic orders are tried wherever a moment survives, and the relaxation keeps the starting symmetry unless such an order lowers it. All this is at 0 K, for perfectly ordered crystals, without zero-point energy, spin–orbit coupling, a Hubbard U or long-range dispersion forces.", "caveats": ["The ground state's runs didn't search the filling of the open d or f shell, so a state of lower energy, perhaps with a gap, may have been missed.", "Its PAW files were made for PBE, and in tests two programs' LDA formation energies typically differed by 0.01 eV per atom, and by 0.02 in oxides."]}, "caution": "Some of these results are doubtful; see the notes after them.", "structure": {"cell": {"a": 7.988, "c": 5.574}, "sites": [["Fe", "4d", 0, 0.5, 0.25], ["Sb", "8h", 0.1489, 0.1429, 0], ["O", "8g", 0.1669, 0.6669, 0.25], ["O", "8h", 0.1249, 0.3968, 0]], "relaxed_in": "LDA", "starting_structure": "a measured one from the Crystallography Open Database", "before_relaxation": {"space_group": "P4_2/mbc", "cell": {"a": 8.59, "c": 5.913}, "sites": [["Fe", "4d", 0, 0.5, 0.25], ["Sb", "8h", 0.1659, 0.1764, 0], ["O", "8g", 0.1794, 0.6794, 0.25], ["O", "8h", 0.1412, 0.3982, 0]]}}, "values": {"volume_Å3_per_atom": 12.7, "density_g_per_cm3": 6.79, "formation_energy_eV_per_atom": -1.384, "band_gap_eV": 0.0, "magnetic_order": "ferromagnetic", "net_spin_moment_μB_per_formula_unit": 0.64, "largest_atomic_spin_moment_μB": 0.56}, "measured": ["Measured at an unlisted temperature: a = 8.590 Å and c = 5.913 Å (Tschermaks Mineralogische und Petrographische Mitteilungen 22, 236, 1975; COD 9009583). The relaxed volume is 18.5% smaller. In the measured cell, the relaxed fractional coordinates put the farthest atom 0.32 Å from its measured place. One Fe atom's nearest neighbours in the measured crystal include O at 2.18 Å, and in the relaxed one those two lie 1.89 Å apart."], "notes_on_the_results": {"notes": ["Relaxed FeSb₂O₄: space group P4_2/mbc, 28 atoms in the primitive cell, 12.70 Å³ per atom, 6.79 g/cm³", "Neighbours: Fe has 6 O (2 at 1.89 and 4 at 1.90 Å) [FeO₆ octahedron, angles 86 to 95°]. Sb has 4 O (3 at 2.04 and 1 at 2.67 Å) [SbO₃ trigonal pyramid]. O1 has 1 Fe at 1.89 Å and 2 Sb at 2.04 Å. O2 has 2 Fe at 1.90 Å and 2 Sb at 2.04 and 2.67 Å. The shortest Fe–Fe distance is 2.79 Å, Sb–Sb 3.30 Å and Fe–Sb 3.33 Å.", "Formation energy: −1.384 eV per atom, from hcp Fe (space group P6_3/mmc; LDA puts this form 160 meV per atom lower than bcc Fe), rhombohedral Sb (space group R-3m) and O₂ molecules.", "Magnetism: undecided, since the lowest states are too close to rank with confidence. One has opposed spins and no net moment, and the results here are for another, which is ferromagnetic, with a net moment of 0.64 μB per formula unit (μ₀M = 0.083 T). The moments within atomic spheres, whose radii are about 0.4 of each atom's shortest bond and so grow with it, are Fe 0.56 μB.", "This is the lowest state found from 22 collinear starts. On one structure close to the final one, rougher runs with fewer k-points give the states these energies in meV per Fe, by the share of Fe–Fe pairs that are opposed: parallel, 0; none at 2.83 Å and all at 5.62 Å, +2.0; half at 2.83 Å and none at 5.62 Å, +24; half at 2.83 Å and all at 5.62 Å (0.4 μB on Fe), +33. With each relaxed and with the full k-points, the best other state lies 2.9 meV per Fe higher.", "Band gap (LDA): none, so it is a metal. The density of states at the Fermi level, averaged over about 0.1 eV, is 0.54 per eV per atom. Its spin polarisation is 82%, in favour of the minority spin."]}, "run_times": {"this_calculation": ["The learned potential PET-OMat, first guess at the structure, which DFT may not use (28 atoms): 13 s on 4 vCPUs (AMD EPYC).", "LDA single point, 19 runs (28 atoms): from 11 s (54 k-points, light settings) to 56 s (54 k-points, spin-polarised, light settings) on 4 vCPUs, summing to 8.5 min.", "LDA single point, 12 runs (spin-polarised): from 12 s (56 atoms, 24 k-points, light settings) to 54 s (28 atoms, 250 k-points) on 16 vCPUs, summing to 5.3 min.", "LDA relaxation, 7 runs (28 atoms): from 28 s (90 k-points, spin-polarised, 8 steps) to 3.3 min (175 k-points, spin-polarised, 8 steps) on 16 vCPUs, summing to 7.3 min.", "LDA single point, 2 runs (28 atoms, 48 k-points, spin-polarised, light settings): 58 to 67 s each on 4 vCPUs (AMD EPYC).", "LDA single point with band energies (28 atoms, 250 k-points, bands at 88 k-points, spin-polarised): 32 s on 16 vCPUs (AMD EPYC).", "Together these used 4.2 vCPU-hours."]}}